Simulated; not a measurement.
{"formula": "GeH4", "space_group": "P2_12_12_1", "property": "Bader charges", "method": {"name": "r²SCAN+rVV10, with Bader's analysis of the density", "program": "our DFT code", "known_error": "In our tests on over 100 crystals, our DFT code's and VASP's mean charges of an element differed by 0.01 e in the median, and by about 0.3 e at most, in perchlorates, where our DFT code's match a calculation with all the electrons."}, "notes": ["A Bader charge is not an oxidation state: in a salt it's usually smaller, and in an alloy it also counts how the atoms share the space.", "Our own script averages the atoms' charges, and gives any maximum of the density on a bond between two like atoms of a non-metal or metalloid to those atoms.", "The remaining notes are on the crystal's structure and ground state.", "In a crystal of molecules, the gap in r²SCAN+rVV10 was typically 35 to 45% narrower than by G₀W₀ in our tests."], "values": {"mean_charges_e": {"Ge": 1.31, "H": -0.33}, "mean_basin_volumes_Å3": {"Ge": 17.7, "H": 11.6}}, "structure": {"cell": {"a": 4.51, "b": 7.151, "c": 7.958}, "sites": [["Ge", "4a", 0.1519, 0.0098, 0.3519], ["H", "4a", 0.0348, 0.5496, 0.3037], ["H", "4a", 0.0445, 0.4255, 0.0123], ["H", "4a", 0.1018, 0.1265, 0.8069], ["H", "4a", 0.2134, 0.8082, 0.9153]], "relaxed_in": "r²SCAN+rVV10", "starting_structure": "a measured one, of the deuterated compound, from the Crystallography Open Database"}, "ground_state": {"method": "r²SCAN+rVV10", "program": "our DFT code", "energy_above_hull_meV_per_atom": 104, "magnetic_order": "none"}, "notes_on_the_results": {"notes": ["The remaining notes are on the crystal's structure and ground state.", "Its volume ends 6% smaller than in the measured structure from which it began. The calculation leaves out thermal and zero-point expansion."]}, "run_times": {"this_property": ["Our DFT code, r²SCAN+rVV10 single point with Bader charges (20 atoms, 144 k-points): 8 s on 16 vCPUs (AMD EPYC)."]}}